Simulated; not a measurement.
{"formula": "Ag5Ge", "space_group": "Cmmm", "property": "relaxed structure and formation energy", "method": {"name": "r²SCAN", "program": "dft", "known_error": "On alloys and other crystals with few anions or none in our tests, it missed measured formation enthalpies by 0.05 eV per atom and volumes by 1.5% on average. Its competing phases and elements may have used any of our builds. Put on one zero, their energies agreed within 0.13 meV per atom in nine of ten, but about one magnetic run in fifty ended in another state."}, "notes": ["The hull is built from a list of measured and predicted phases of these elements, in the same method. Most of those were relaxed by a learned potential and then loosely by DFT, which in a few left the potential's cell as it was.", "In our tests the cohesive energies of 22 transition metals missed by 0.4 eV per atom on average, and a compound carries its elements' errors in proportion.", "The states at the Fermi level are averaged over about 0.1 eV.", "A label such as Ag1 counts that element's sites, in the structure's order.", "The formation energy is relative to fcc Ag and diamond Ge.", "Our list of phases has no other structure of this formula, so none was compared."], "values": {"formation_energy_eV_per_atom": 0.1, "energy_above_hull_meV_per_atom": 100, "cohesive_energy_eV_per_atom": 2.94, "band_gap_eV": 0.0, "states_at_fermi_level_per_eV_per_atom": 0.3, "unenhanced_sommerfeld_coefficient_mJ_per_K2_per_mol_of_atoms": 0.71, "density_g_per_cm3": 9.78, "volume_Å3_per_atom": 17.32, "magnetic_order": "none", "dimensions_of_bonding": 3, "is_polar": false, "nearest_neighbours_Å": {"Ag–Ag": 2.87, "Ag–Ge": 2.88}, "neighbours": {"Ag1": "8 Ag (4 at 2.87 and 4 at 2.90 Å) and 4 Ge at 2.93 Å [cuboctahedron]", "Ag2": "10 Ag (2 at 2.89, 4 at 2.90 and 4 at 2.93 Å) and 2 Ge at 2.89 Å [cuboctahedron]", "Ag3": "10 Ag at 2.87 to 2.93 Å and 2 Ge at 2.88 Å [cuboctahedron]", "Ge": "12 Ag (4 at 2.88, 4 at 2.89 and 4 at 2.93 Å) [cuboctahedron]"}, "lowest_mixture_of_other_formulas": [{"formula": "Ag", "share_of_atoms": 0.833}, {"formula": "Ge", "share_of_atoms": 0.167}], "energy_above_that_mixture_meV_per_atom": 100}, "structure": {"cell": {"a": 4.155, "b": 12.109, "c": 4.13}, "sites": [["Ag", "2a", 0, 0, 0], ["Ag", "4i", 0, 0.3329, 0], ["Ag", "4j", 0, 0.165, 0.5], ["Ge", "2c", 0.5, 0, 0.5]], "relaxed_in": "r²SCAN", "before_relaxation": {"source": "a calculated one from the Alexandria database", "space_group": "Cmmm", "cell": {"a": 4.26, "b": 12.853, "c": 3.922}, "sites": [["Ag", "2a", 0, 0, 0], ["Ag", "4i", 0, 0.3342, 0], ["Ag", "4j", 0, 0.1671, 0.5], ["Ge", "2c", 0.5, 0, 0.5]]}}, "notes_on_the_results": {"notes": ["DFT reaches this structure both by itself and after a learned potential has taken the relaxation's first steps. No distortion of lower symmetry was looked for, except any that an order of spins or orbitals brings, so the crystal may be unstable against one.", "No lower state came from starting with parallel or opposed spins."]}, "run_times": {"relaxation_and_ground_state": ["The learned potential PET-MAD, first guess at the structure, which DFT may not use (6 atoms): 16 s on 4 vCPUs (AMD EPYC).", "r²SCAN single point, 9 runs: from 7 s (6 atoms, 288 k-points, light settings) to 25 s (12 atoms, 144 k-points, spin-polarised, light settings) on 4 vCPUs (AMD EPYC), summing to 2.0 min.", "r²SCAN single point, 2 runs (12 atoms, 144 k-points, spin-polarised, light settings): 9 to 11 s each on 16 vCPUs (AMD EPYC).", "r²SCAN relaxation, 2 runs (6 atoms): 9 s (160 k-points, 5 steps) and 22 s (324 k-points, 9 steps) on 4 vCPUs (AMD EPYC).", "r²SCAN relaxation (6 atoms, 768 k-points, 7 steps): 12 s on 16 vCPUs (AMD EPYC).", "r²SCAN single point with band energies (6 atoms, 400 k-points, bands at 351 k-points): 9 s on 16 vCPUs (AMD EPYC).", "Together these used 22 vCPU-minutes."]}}